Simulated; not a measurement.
{"formula": "La3FeC4", "space_group": "C2/m", "property": "magnetocrystalline anisotropy and orbital moments", "method": {"name": "r²SCAN with spin–orbit coupling, in the projected form, by second variation, summed by tetrahedra", "program": "dft", "known_error": "On 20 ferromagnetic metals in our tests, given their measured structures and orders, it had the measured easy direction for 16 and the anisotropy constant within a factor of two for 10, but another order can reverse its sign. r²SCAN has no unique form for spins that can tilt. On 60 random magnets with small cells, in the DFT code but with smearing, older PAW data and coarser k-meshes, the spin–orbit part in its multicollinear form, which we trust less, differed from the projected form's by a median of 21%, and had the other sign for 6. In the projected form, second variation came within 10% of self-consistent runs for 56 of the 58 of those that had both."}, "notes": ["The anisotropy is for 0 K, and includes the dipolar energy. We haven't tested the orbital moments against measurements.", "An element's sites are numbered as they come in the structure.", "The remaining notes are on the crystal's structure and ground state.", "r²SCAN puts the magnetic metals Cr, Fe and Co too low in energy beside many of their compounds, so one that has been made can seem unstable, most of all where that element is among its competing phases.", "r²SCAN can give a metal moments that are too large, or that the real one lacks, and can choose the wrong order."], "caution": "Some of these results are doubtful; see the notes after them.", "values": {"anisotropy_constant_MJ_per_m3": 0.0074, "anisotropy_energy_meV_per_magnetic_atom": 0.0064, "easy_axis": "[−0.27 0 1]", "hard_axis": "[0.28 −0.01 1]", "direction_is_clear_of_the_k_point_error": false, "spin_magnetisation_T": 0.07, "orbital_moments_μB": {"spins along [−0.27 0 1]": {"La1": -0.004, "La2": -0.002, "Fe": 0.05}, "spins along b": {"La1": -0.007, "La2": -0.001, "Fe": 0.017}}}, "structure": {"cell": {"a": 16.426, "b": 3.794, "c": 4.501, "beta": 99.48}, "sites": [["La", "2a", 0, 0, 0], ["La", "4i", 0.1742, 0, 0.7122], ["Fe", "2d", 0, 0.5, 0.5], ["C", "4i", 0.3352, 0, 0.7753], ["C", "4i", 0.4049, 0, 0.6582]], "relaxed_in": "r²SCAN", "starting_structure": "a calculated one from the Open Quantum Materials Database"}, "ground_state": {"method": "r²SCAN", "program": "dft", "energy_above_hull_meV_per_atom": 38, "magnetic_order": "ferromagnetic", "kind_of_order_is_decided_in_this_method": false}, "notes_on_the_results": {"notes": ["Spin–orbit coupling is added to the collinear state by second variation. In r²SCAN the spin moments within atomic spheres are La1 −0.09, Fe 1.13 μB.", "The easiest direction comes out as [−0.27 0 1]. Spins along b cost 0.0064 meV per magnetic atom more, and along [0.28 −0.01 1], the hardest, 0.0564. The barrier between the first two is K = 0.0074 MJ/m³, to within about 0.0039 from the k-points and how they are summed. K is too near its error, so which direction is easier isn't settled.", "In meV per magnetic atom, the energy along b less that along [−0.27 0 1] is made of +0.0101 from spin–orbit coupling in second variation with smearing, −0.0011 from removing the smearing and −0.0026 from the dipolar fields between the atoms (without a sample's shape). Half the change in each element's spin–orbit energy is La −0.0479, Fe +0.0596, C +0.0012. That splits what two elements cause together equally between them, and would add up to the first part if second order were exact.", "Orbital moments are means over a site's atoms, projected on orthogonalised (Löwdin) atomic orbitals, in second variation, and positive where parallel to the atom's spin.", "The anisotropy field 2|K|/M would be 0.282 T and the hardness 1.46, but no field, magnetic hardness or energy product is given as a value, since K's sign isn't settled.", "The elements' parts nearly cancel, so second variation may be far off a self-consistent result.", "The dipolar part is summed over the spin density of the run without spin–orbit coupling. It leaves out each atom's field on itself, taking an atom to be all the points that lie nearest to it. With touching spheres as the atoms, it would be −0.0067 meV per magnetic atom, in place of −0.0026.", "In its projected form, r²SCAN sees the spin density only along the direction that is being tested, so a tilt of the spins away from that direction has no exchange field.", "The finest k-mesh has 2,560 points. The directions' energies are summed on it by tetrahedra, which have no smearing but converge more slowly with the k-mesh. The density, the spin and orbital moments and the elements' shares have a Gaussian smearing of 0.1 eV. The PAW data and the cutoff, of 561 eV, are the defaults of the DFT code.", "The remaining notes are on the crystal's structure and ground state.", "The crystal's relaxation began in space group P-1 with 8 atoms in the primitive cell, and ended within 0.03 Å of the higher symmetry of space group C2/m.", "The magnetic order is undecided, since the lowest states are too close to rank with confidence."]}, "run_times": {"this_property": ["r²SCAN single point (8 atoms, 320 k-points, spin-polarised): 69 s on 4 vCPUs (Intel Xeon).", "NumPy and SciPy, dipolar sum over the spin density: 5 s on 4 vCPUs (Intel Xeon).", "r²SCAN single point with force-theorem magnetic anisotropy, continued from the converged state (8 atoms, 320 k-points, 2,560-point k-mesh for the non-self-consistent bands, spin-polarised): 13 min on 4 vCPUs (Intel Xeon).", "Together these used 57 vCPU-minutes."]}}